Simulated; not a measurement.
{"material": "amorphous Ti₃₈Zr₃₀Nb₁₉Si₁₃ oxide", "nominal_atomic_percent": {"Nb": 6.14, "O": 67.69, "Si": 4.2, "Ti": 12.28, "Zr": 9.69}, "how_its_cells_were_made": "The learned potential PET-MAD-S 1.6 cooled 6 melts of about 99 atoms (starting temperature 3400 to 3900 K) at 76 to 86 K/ps, with its pressure corrected to DFT's, to 45% of their starting temperature, and then to 300 K in a few ps. VASP, in r²SCAN+rVV10 without spin, then relaxed each glass's atoms and volume at 0 K. Springs kept the hot anions from pairing. So fast a quench leaves more disorder than a real glass has, and the composition may really crystallise or unmix.", "cell": "Number 6 of 6. One cell's values scatter about the glass's.", "atoms_in_the_cell": {"Nb": 6, "O": 69, "Si": 4, "Ti": 13, "Zr": 10}, "structure": {"method": "A learned potential's quench, last relaxed in r²SCAN+rVV10 by our DFT code.", "cubic_cell_side_angstrom": 10.745, "positions_angstrom": {"Nb": [[1.32, 3.83, 3.95], [3.18, 3.29, 6.63], [2.27, 7.59, 4.18], [3.96, 3.05, 9.74], [3.75, 9.29, 6.43], [4.91, 6.26, 8.24]], "O": [[9.76, 2.81, 0.16], [8.95, 7.72, 5.12], [4.75, 8.46, 7.85], [0.18, 1.87, 8.57], [3.0, 9.75, 9.96], [8.24, 1.9, 8.96], [0.24, 4.71, 5.62], [4.26, 4.24, 8.06], [9.65, 6.6, 3.12], [3.86, 7.53, 5.42], [1.4, 10.58, 0.99], [8.07, 4.16, 1.98], [2.58, 4.2, 2.37], [5.49, 5.34, 2.31], [10.1, 8.23, 1.2], [8.51, 0.5, 0.68], [3.07, 6.69, 8.24], [4.27, 2.11, 5.86], [10.6, 8.75, 7.69], [6.61, 7.04, 4.3], [10.18, 5.51, 0.86], [6.15, 3.97, 4.28], [3.0, 1.96, 8.48], [2.78, 1.9, 0.23], [2.68, 4.62, 10.32], [5.58, 2.28, 9.66], [9.4, 2.5, 5.92], [4.57, 3.56, 0.95], [3.57, 6.59, 3.12], [4.89, 10.45, 5.73], [8.0, 5.34, 10.22], [6.54, 7.21, 8.8], [5.13, 5.67, 10.07], [4.46, 7.62, 0.65], [8.48, 5.19, 5.13], [6.52, 8.7, 1.92], [9.09, 9.7, 3.2], [1.45, 8.43, 2.72], [1.5, 2.62, 5.84], [0.79, 7.53, 5.53], [6.64, 9.33, 10.12], [0.3, 6.37, 9.14], [5.8, 5.89, 6.53], [9.72, 4.03, 8.43], [7.03, 8.52, 6.58], [10.61, 10.72, 5.62], [8.76, 6.29, 7.34], [1.6, 4.23, 7.76], [8.94, 7.93, 9.55], [7.78, 6.69, 1.51], [7.63, 0.31, 5.69], [2.31, 9.39, 5.02], [6.14, 0.28, 8.18], [7.83, 2.18, 3.76], [6.93, 2.25, 1.17], [3.96, 9.45, 2.6], [4.83, 2.21, 3.04], [5.28, 0.14, 0.96], [3.33, 4.62, 5.3], [1.13, 5.96, 3.63], [2.05, 2.06, 3.35], [8.41, 10.11, 8.21], [6.24, 10.65, 3.47], [10.54, 10.16, 9.88], [1.99, 6.9, 0.79], [10.01, 1.21, 2.57], [10.52, 3.61, 3.21], [2.23, 10.05, 7.4], [6.84, 2.56, 6.41]], "Si": [[8.57, 5.34, 1.01], [9.67, 2.63, 9.29], [9.64, 9.24, 8.87], [5.48, 9.93, 2.26]], "Ti": [[6.6, 9.11, 8.23], [7.56, 1.08, 7.39], [8.78, 2.28, 1.64], [0.33, 6.85, 1.76], [10.18, 6.27, 4.85], [6.05, 3.53, 2.28], [0.05, 3.33, 6.88], [9.25, 6.12, 9.01], [0.8, 9.39, 6.3], [1.84, 5.55, 8.96], [7.88, 3.5, 5.14], [3.2, 2.44, 2.05], [7.53, 6.89, 6.09]], "Zr": [[1.79, 0.47, 9.66], [10.19, 10.24, 1.32], [2.81, 8.91, 1.03], [3.73, 5.64, 1.13], [8.08, 7.94, 3.18], [6.7, 0.72, 10.44], [6.4, 7.43, 0.14], [5.01, 5.8, 4.4], [9.19, 0.59, 4.41], [5.82, 1.35, 4.77]]}}, "density": {"method": "The volume that VASP's r²SCAN+rVV10 gave after the learned potential's quench.", "known_error": "It was 4% from the measured density (root mean square) in 45 oxide glasses and dense films.", "g_per_cm3": 4.43}, "thermal_conductivity": {"method": "Calculated by the harmonic theory of Allen and Feldman, in r²SCAN+rVV10 without spin, by our plane-wave PAW DFT code. That relaxed the cell's atoms again at its volume, to 0.003 eV/Å, and found its force constants by perturbation theory, at 500 eV and Γ. They were interpolated to 4×4×4 wavevectors, with the long-ranged forces of the Born charges. A mode's diffusivity sums its couplings to the others by the heat flux, and we gave that sum's delta function a Gaussian's standard deviation of 1.2 meV, which is four spacings of the lower half of the modes. The modes have Bose–Einstein statistics, and the structure is frozen at every temperature. Anharmonicity, the long free paths of sound waves, any electrons' heat and a film's interfaces are left out.", "known_error": "It usually reads low, and it failed its check on films. For about 55 bulk oxide glasses at room temperature, it gave a median 0.8 of the measured value, and 0.65 to 1.1 for eight in ten. About a quarter of those were measured as diffusivities, which we multiplied by our own heat capacities. For 19 oxide and nitride films the median was 0.8 too, but that range was 0.5 to 1.6, and it predicted the changes between one laboratory's films no better than assuming none. In–Zn and In–Ga–Zn oxides read 0.45 to 0.75, and no oxide of Hf or Zr could be checked. Other temperatures are nearly unchecked, and the cold values can be much lower still, as Si₃N₄'s was at 100 K.", "at_300_k_w_per_m_k": 0.983, "along_x_y_and_z_at_300_k_w_per_m_k": [1.02, 0.925, 1.01], "by_temperature_w_per_m_k": {"100 K": 0.47, "150 K": 0.664, "200 K": 0.806, "250 K": 0.908, "300 K": 0.983, "400 K": 1.08, "500 K": 1.13, "600 K": 1.16}}, "dielectric_response": {"method": "Perturbation theory in r²SCAN+rVV10 by our DFT code, on a shifted 2×2×2 mesh, with the ions' part from the harmonic modes at Γ. One soft mode can dominate that part in a cell.", "known_error": "These weren't themselves checked against measurements. In 356 oxide cells both constants were a median 2% above those of a method in VASP, whose static constant erred by about 25% against measured oxides. That one was 1.6 to 1.8 times too high for five of nine films with much La or Zr, and only 0.4 to 0.6 of the four highest measured constants, those of Nb₂O₅, SrTa₂O₆, LaLuO₃ and a bismuth borate.", "electronic_dielectric_constant": 4.69, "static_dielectric_constant": 21.3, "mean_born_charges_e": {"Nb": 5.56, "O": -2.42, "Si": 3.79, "Ti": 4.97, "Zr": 5.41}}, "run_times": ["r²SCAN+rVV10 relaxation, perturbation theory with a field and Allen–Feldman sums in our DFT code (102 atoms): 517 s on 16 vCPUs (AMD EPYC)."]}